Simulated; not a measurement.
{"formula": "YMg2ZnSn2", "space_group": "Pmc2_1", "property": "orbital make-up of the electronic states", "method": {"name": "r²SCAN, with Löwdin's projections of the states", "program": "our DFT code", "known_error": "In our tests on 61 crystals, our DFT code and VASP agreed within 0.05 eV on a centre and 1 point on a share nine times in ten, but another choice of orbitals often changes a share by 10 to 60% of itself, and typically moves a centre by 0.1 eV, or by 0.3 for an early metal's d and 0.7 for a metal's p."}, "notes": ["Our DFT code projects the states on free atoms' orbitals, made orthogonal by Löwdin's method, and our own script averages over energy, so counts and shares are approximate.", "A shell's centre is the mean energy of the middle 80% of its filled states, over all its element's atoms, and its marks are the means around their 10% and 90% points. Its count includes its share of the bonds, so a formally empty shell has one too.", "In our tests against measurement (in arXiv:1505.05245 and arXiv:2007.11150), r²SCAN put the d states of Zn and Cd 1.6 to 3.2 eV too high.", "Energies are from the Fermi level, and states are counted down to −17 eV. A shell may have gaps between its marks, so its centre is a mean and needn't be a level. Weight in a distant band can pull a mark far out, and the centre too.", "Densities of states are of both spins, and are converged to about 5%, except beside narrow peaks and in dips. Those at the Fermi level are averaged over about 0.1 eV, so beside a steep edge they take in its tail.", "The rest of the states lies in shells that aren't named, such as most elements' outer s, or in no orbital, as between the atoms. Most metals' empty p shells aren't projected on, so their neighbours' counts and shares take in part of that weight.", "The d shell of Y is wide enough to take in part of the neighbours' states, so its weight in the filled states and at the Fermi level can be too high.", "These states are calculated without spin–orbit coupling, which would split Sn 5p."], "values": {"filled_shells": {"Y 4d": {"electrons_per_atom": 2.3, "centre_eV": -2.54, "lower_mark_eV": -7.0, "upper_mark_eV": -0.4}, "Zn 3d": {"electrons_per_atom": 10.0, "centre_eV": -7.84, "lower_mark_eV": -8.2, "upper_mark_eV": -7.6}, "Sn 5s": {"electrons_per_atom": 1.6, "centre_eV": -8.03, "lower_mark_eV": -9.3, "upper_mark_eV": -4.1}, "Sn 5p": {"electrons_per_atom": 3.9, "centre_eV": -2.85, "lower_mark_eV": -5.3, "upper_mark_eV": -1.1}}, "states_at_the_fermi_level_per_eV_per_atom": 0.37, "mean_states_per_eV_per_atom_in_ranges_from_the_fermi_level": {"−1.5 to 0 eV": 0.32, "−0.3 to 0 eV": 0.31, "0 to 0.3 eV": 0.38, "0 to 1.5 eV": 0.5}, "shares_at_the_fermi_level_percent": {"Y 4d": 39, "Sn 5p": 19, "Sn 5s": 2, "the rest": 39}, "states_at_the_fermi_level_per_eV_per_atom_of_its_element": {"Y 4d": 0.86, "Zn 3d": 0.007, "Sn 5s": 0.024, "Sn 5p": 0.21}}, "structure": {"cell": {"a": 4.429, "b": 8.635, "c": 7.34}, "sites": [["Y", "2a", 0, 0.0515, 0], ["Mg", "2a", 0, 0.3341, 0.3768], ["Mg", "2b", 0.5, 0.4292, 0.0571], ["Zn", "2b", 0.5, 0.1812, 0.6689], ["Sn", "2a", 0, 0.349, 0.7701], ["Sn", "2b", 0.5, 0.1365, 0.2829]], "relaxed_in": "r²SCAN", "starting_structure": "a calculated one from the Alexandria database"}, "ground_state": {"method": "r²SCAN", "program": "our DFT code", "energy_above_hull_meV_per_atom": 118, "magnetic_order": "none"}, "notes_on_the_results": {"notes": ["Within 1.5 eV of the Fermi level the density of states, per eV and atom and averaged over about 0.1 eV, is highest (0.68) at +1.20 eV. Within 1.5 eV of the Fermi level it is lowest (0.20) at −0.35 eV."]}, "run_times": {"this_property": ["Our DFT code, r²SCAN single point with density of states (12 atoms, 160 k-points, 1,080-point k-mesh for the density of states): 46 s on 16 vCPUs (AMD EPYC)."]}}